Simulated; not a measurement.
{"film": "Cu", "face": "Cu(111)", "precursor": "Cu(acac)2", "co_reactants": ["O3"], "abbreviations": {"Hacac": "acetylacetone (enol), C5H8O2", "acac": "acetylacetonate, C5H7O2"}, "about": "A calculated cycle of thermal atomic layer deposition (ALD), in growth on one face of the film itself, so it says nothing of nucleation on another material. Its values are calculated, and use a measurement only where they say so. The precursor and the process may never have been tried, and volatility wasn't calculated. * marks an adsorbed species, (g) a gas and (s) a solid. Formulas show which atoms are joined, and no multiple bonds.", "caveat": "In rev-vdW-DF2's tests of this slab with Cl, CO and an adatom, a finer k-mesh than the energies' moved an energy of adsorption by up to 0.02 eV (1.4%), a wider cell (where the site was the same) by 0.03 eV (2.2%), and more held layers by 0.04 eV (3.0%), where the percentages are of those energies' mean size.", "series": ["Thermal ALD on Cu(111) with O3, in which the metal's precursor changes", "Thermal ALD on Cu(111) from Cu(acac)2, in which the co-reactant changes", "Thermal ALD from Cu(acac)2 and O3, in which the film or its face changes"], "conditions": "Cu(acac)2 at 10 Pa for 2 s, then O3 at 100 Pa for 10 s, each followed by 5 s in vacuum.", "method": {"slab": "The slab was cut from the crystal at rev-vdW-DF2's lattice (a = 3.608 Å), and is 6.2 Å thick, with its lowest 50% of atoms held.", "dft": "Plane-wave PAW DFT in our DFT code. Each adsorbed fragment and each step was calculated alone on a slab about 11 to 14 Å wide. Learned potentials proposed poses and paths, and rev-vdW-DF2 gave the structures and the adsorbates' harmonic vibrations. r²SCAN+rVV10, optB88-vdW and RPBE are single points on those. optB88-vdW is close kin to rev-vdW-DF2, so their agreement shows little. RPBE has no dispersion, and can leave a molecule unbound on those structures, which acts as a false barrier to its landing, so its kinetics means little for bulky precursors.", "network": "The steps were listed by rule: the loss of each ligand, the scissions of small fragments, chosen transfers of H and of ligands, and the ways to volatile products. A step outside that list may be faster. A metal complex or silane that any of our cycles doses is taken only in the pose in which it lands, even where a step makes it on the face. Some have a form that is lower by 0.2 to about 2 eV, so such a step can be far too slow. A larger ligand breaks down only by the one or two routes that a rough search with the learned potential PET-MAD found easiest, and takes H in one order. That choice matters: for one Ru precursor, adding other cycles' carbon fragments cut the growth 7 to 600 times, and the precursor's own deposition thousands of times.", "rates": "Harmonic transition-state theory, on the adsorbates' own modes less a saddle's lowest, with those under 50 cm⁻¹ raised to that, and ideal gases with their full entropy. There's no tunnelling, and equivalent paths count once. Diffusion and a molecule's landing in its adsorbed state are assumed to have no barrier. An atom joins or leaves a solid, with no barrier, as a bare adatom. On a flat face a lone one usually lies well above the solid, so the last ligand may leave more easily at a real step or island. A metal atom can also do so with one of the face's O, as at a kink, and in a further run with one halogen. Either can give etching, which may or may not be real. Where DFT's layers of a compound film's own elements, or of Al or Zn, gather into islands, atoms also pass straight between those and the solids, which can speed etching as well as growth, though a step's values are a lone adatom's. Other atoms first have to leave theirs.", "simulation": "Our own mean-field rate equations, with 15 sites a nm² and nothing fitted to measurements, ran from the clean face for up to 100 cycles. Residues can go on building up for thousands, so even a growth that isn't marked as still changing may later fall, or stop. By-products never return, one with a metal, Si or B but no C or H leaves no faster than its vapour pressure in that functional allows (where it isn't also a reactant, and the calculated solids and 100 Pa of O2 can make it up; RPBE's is often many powers of ten above the others', and can give false etching), and the face keeps its structure. In a cycle, residues stay on top and block the face, and a solid that their chemical potentials favour is only noted. The precursor was also run by itself, on the steps that all its cycles on this face share, and once more with its metal's carbides, nitrides, oxides and phosphides free to grow and one atomic layer of the film within reach. Any carbon of its own can also become graphite, with no barrier, in a third such run, and in no other. In those three its own O, and its N except on a nitride, are crowded as its other fragments are. No other solid has a surface of its own, so the model can miss the growth of an oxide that ends a real window. The cycles ended sooner only where they repeated exactly, or were very slow to integrate. Any others are marked as still changing if their deposit varied by over 5% plus 0.005 atoms a nm² in the last 30, unless they swing. A swing's mean can depend on the time steps. Bare foreign adatoms that are under 1e-20 a site name no solid, unless the face also holds islands of them, or bare carbon chains.", "crowding": "A fragment's binding weakens as in DFT's layers of it, or of one with the same two or more atoms other than H, and steeply beyond the densest, which a small cell can make too sharp for a large ligand. Any other, and NH3, is raised by the layer's spreading pressure times its van der Waals footprint, and if it's volatile by at most its binding. Any attraction in DFT's layers is left out, unless single atoms gather into islands. A gas with a calculated vapour pressure counts as volatile above 1e-4 Pa, a sharp switch that can itself start or stop the growth. Only this cycle's own layers lend their curves, so another cycle on this face may crowd the same fragment differently. A molecule that may lie on top of the layer takes almost no room, so one that evaporates slowly can pile up past a layer. A metal complex's saddle is raised as its reactants are, and any other by the mean of its two sides. There are no hydrogen bonds between unlike species, so NH3 and H2O are hindered too much. In 5678 of our rev-vdW-DF2 calculations of a fragment or a saddle in a layer of another, made after this rule was chosen, the mean rise was 0.52 eV, and 0.80 eV by this rule, whose mean error was 0.50 eV (77% of the rises' mean size). 40% of those layers were of O, CO, Cl or F, and 75% on pure metals. A full layer can jam, since a step's products need their whole size in it, which can give a false lack of growth. Growth can be very sensitive to those sizes: making one residue 7% smaller cut one cycle's a hundredfold, and giving fragments that differ only in H their own sizes, in place of one, moved some onsets by over 200 K, in several functionals alike. The model also assumes that H crowds only H, that bare metal atoms crowd only each other, that a co-reactant's own O, N, halogen, Si, B, Al or Zn species crowd only each other (but for O beside a halide or oxide precursor), and that all the rest crowd each other. In DFT's layers those groups do crowd each other. The assumption stands in for a real layer's defects and for reactions on top of it, so the groups' amounts can add up to more than a real face holds. One further run has a single group. Where a layer was calculated in two cells, and its lone fragment binds more strongly in the wider one than in the narrower, that gain is left out, as is any smaller repulsion."}, "checks_against_measurements": ["This model missed our pass mark against published processes (70% of each outcome right, and temperatures within 50 K, better than guessing their median and 75% in order). So did an earlier version, whose cases guided its changes. It ran at its own doses, on flat faces, and is fitted to no case, but wasn't built blind to any. Growth counted, self-limited or not, at any temperature that the paper tried, unless one foreign solid stayed favoured. The figures are rev-vdW-DF2's. Its new cases are too few for a pass. Of 6 processes that grew the metal, it grew it in 3, but all of those are just old cases with one more dose. In 6 that grew an oxide or a nitride, it grew no metal, but nothing else either. For 7 precursors, its temperatures of decomposition were a mean 219 K from the published ones (42% of the absolute temperature; +162 K with its sign), or 120 K (23%; +40 K) if their carbon can become graphite, against 85 K for guessing their median. Many of the published ones are only upper bounds, and one is disputed. On the old cases, which are no test of the changes, it grew the metal in 19 of the 24 that did (RPBE in 4, and rev-vdW-DF2 in 2 if every adsorbate crowds every other), and wrongly in 3 of the 11 that didn't. It was off by 78 K (16%; +58 K) in 18 lowest reported temperatures of growth, against 47 K for guessing, and by 267 K (50%; +255 K) in 8 of decomposition, or 126 K (24%; +37 K) with graphite, against 86 K. Temperatures outside 50 to 650 °C count as those ends, and without graphite 9 of the 15 precursors didn't decompose below 650 °C. Most of the processes that grew the metal burn the ligands of Ru, Rh or Ir, and none confirms the model's growth from a chloride, or of a silicide or an aluminide.", "The model also missed our pass mark on published processes for Co, Cu, Ni, Pt, W and four nitrides, with no silicide or aluminide among them. They were listed beforehand, but the model was then changed after runs on closely related cycles, and a few weren't calculated. In rev-vdW-DF2 it grew the metal in 13 of 15 that did (7 if every adsorbate crowds every other, and 4 in RPBE), though two of those were only a Cu precursor's own decomposition. The count stayed at 13 until more of nitrogen's steps were added, which made it 14, but that came after these results had been seen, so the gain is no test. It grew the metal in just 2 of 12 more that had been set aside as poorer tests. It grew a conducting nitride in 2 of 10 that did, and only from 450 °C. Of 28 that gave an oxide, another nitride or nothing, it wrongly grew the conductor in 11 (4 with that crowding), and nothing in 14. With O₂ or O₃ as the only co-reactant, all 12 processes of Co, Cu, Ni and W really gave oxides, but it gave the metal in 7. It was off by a mean 122 K (23% of the absolute temperature; +89 K with its sign) in 11 lowest reported temperatures of growth, most of all on the nitrides, against 79 K for guessing their median. In 11 temperatures of decomposition, many only bounds and none on Cu or Ni, it was off by 264 K (51%; +264 K), or 135 K (26%; +84 K) with graphite, against 66 K. Those figures count as 650 °C the 2 that didn't grow below that, and the 7 that didn't decompose (1 with graphite).", "Against the tabulated enthalpies of 26 whole reactions of 12 precursors (halides, carbonyls and RuO₄), for each molecule of precursor, the mean absolute error was 1.57 eV (47% of the mean size) in rev-vdW-DF2, 1.59 (47%) in r²SCAN+rVV10, 1.94 (57%) in optB88-vdW and 1.76 (52%) in RPBE. Every one was too far uphill in every method, so the methods' spread doesn't show this error. VASP repeated three of them in all but RPBE, and was a further 0.05 to 0.36 eV uphill (2% to 13% of the error). In rev-vdW-DF2, 93 differences between them of over 0.3 eV (5.1 on average) were 15% off, and 95% had the right sign. So rev-vdW-DF2 missed our pass mark (0.5 eV and 15%). For 3 that burn two precursors' ligands, the mean absolute error was 5.53 eV (8.9% of the mean size) in rev-vdW-DF2, 4.46 (7.1%) in r²SCAN+rVV10, 5.67 (9.1%) in optB88-vdW and 4.88 (7.8%) in RPBE. So rev-vdW-DF2 missed our pass mark (the same).", "Against 15 barriers of small molecules on Ru, Rh, Ir and NiAl, derived from measurements (three are those of functionals that match molecular beams, one of them RPBE), the mean absolute error was 0.41 eV (46% of the mean size) in rev-vdW-DF2, 0.50 (55%) in r²SCAN+rVV10, 0.35 (39%) in optB88-vdW and 0.16 (18%) in RPBE. On average rev-vdW-DF2 put the 7 from the gas 0.56 eV (77%) too low, the 5 splittings on the surface 0.29 eV (31%) too low and the 3 recombinations 0.28 eV (22%) too high. In rev-vdW-DF2, 29 differences between them of over 0.2 eV (0.87 on average) were 58% off, and 86% had the right sign. So rev-vdW-DF2 missed our pass mark (0.2 eV and 25%, with differences under 50% off and 85% right in sign). RPBE met it. Trends between faces are barely tested. No measured case had a halogen, a precursor or a large ligand, or was on Mo or a silicide.", "Against 9 binding energies of H, O and small molecules on Ru, Rh and Ir, derived from measurements, the mean absolute error was 0.33 eV (29% of the mean size) in rev-vdW-DF2, 0.49 (43%) in r²SCAN+rVV10, 0.33 (29%) in optB88-vdW and 0.29 (25%) in RPBE. In rev-vdW-DF2, all of them were too strong. RPBE's error is mostly that of NH₃ and two alkanes, which it binds too weakly or not at all. In rev-vdW-DF2, 7 differences between them of over 0.2 eV (0.61 on average) were 25% off, and 100% had the right sign. So rev-vdW-DF2 missed our pass mark (0.2 eV and 25%, with differences under 50% off and 85% right in sign). Trends between faces are barely tested. No measured case had a halogen, a precursor or a large ligand, or was on Mo or a compound."], "this_network": {"fragments": 83, "steps": {"with a saddle": 154, "with no saddle on their lowest proposed path": 1, "with an estimated top": 1}, "layers": 11}, "how_steps_are_given": "Each functional's list is the reaction energy and the barrier (electronic, in eV), and log10 of the rate constant per second at 200, 300 and 400 °C. All are for the bare face, and count from reactants that lie apart, so crowding changes them. A rate is the constant times each reactant's coverage, and a landing's is for one site at its dose's pressure. The bonds and the prefactor are rev-vdW-DF2's, and the prefactor goes with the electronic barrier at 300 °C. The lists of fastest steps rank only scissions, chosen transfers and desorption, and not additions or most other reverse steps, which may be faster.", "cycle": {"simulation": "rev-vdW-DF2's at 200 °C", "outcome": "self-limited growth", "its last cycle's balance for each Cu atom, to two figures, without traces but with side reactions, which an endless supply of gas can make huge": "Cu(acac)2(g) + 910000 O3(g) → Cu(s) + 0.21 Hacac(g) + 0.61 CH3C(O)CHCO(g) + 1.1 CH3C(O)CHO(g) + 0.88 CH2CO(g) + 0.69 CO2(g) + 0.19 HCHO(g) + 0.6 CO(g) + 1.4e+06 O2(g) + 1.7 H2O(g)", "route": "One closed route along that cycle's net flows, for one unit of Cu. Others run beside it, so its net reaction needn't be the balance.", "net": {"reaction": "Cu(acac)2(g) + 3 O3(g) → Cu(s) + 2 CH3C(O)CHO(g) + 2 CH2CO(g) + 3 O2(g) + H2O(g)", "electronic energy, and free energy at 200, 300 and 400 °C with each gas at 1 bar, in eV": {"rev-vdW-DF2": [-5.35, -8.94, -9.63, -10.31], "r²SCAN+rVV10": [-6.15, -9.74, -10.42, -11.1], "optB88-vdW": [-5.47, -9.06, -9.74, -10.42], "RPBE": [-6.35, -9.93, -10.62, -11.3]}, "agreement": "The functionals agree on the sign at 300 °C, where they differ by up to 0.99 eV, or 10% of its mean size.", "by_other_methods": {"about": "Enthalpy at 298 K, partly from measurement. The gases and the solid's free atoms are in each method, in Gaussians, with rev-vdW-DF2's vibrations. The atoms condense by their elements' measured enthalpies of sublimation (CRC Handbook, 2000), and a compound forms from its elements in rev-vdW-DF2. It has no spin–orbit coupling, whose lowering of a heavy atom would put deposition further downhill. No rate or simulation uses it. Against the tabulated enthalpies of 12 reductions of gaseous halides and oxides by H₂, the mean absolute error was 0.46 eV (20% of the mean size) in ωB97M-V, 0.55 (23%) in ωB97M(2) and 0.35 (15%) in CCSD(T). So ωB97M-V missed our pass mark (0.5 eV and 15%). On the 26 reactions by which the slabs' methods were checked, the mean absolute error was 0.72 eV (21% of the mean size) in ωB97M-V, 0.85 (25%) in ωB97M(2) and 0.32 (9.4%) in CCSD(T). On the 3 that burn ligands, the mean absolute error was 1.68 eV (2.7% of the mean size) in ωB97M-V, 1.68 (2.7%) in ωB97M(2) and 0.32 (2.1%) in CCSD(T) (on the 1 that gave a value). No scored case had Rh or Ir.", "enthalpy_at_25_°C_eV": {"ωB97M-V": -7.59, "ωB97M(2)": -7.53}}}, "doses": [{"dose": "Cu(acac)2", "sum": "Cu(acac)2(g) + O* → Cu(s) + 2 CH3C(CH)O* + 2 CH2CO(g) + H2O(g)", "steps": [{"step": "Cu(acac)2(g) → Cu(acac)2*", "rev-vdW-DF2": [-1.55, 0.0, 3.7, 3.7, 3.6], "r²SCAN+rVV10": [-2.0, 0.0, 3.7, 3.7, 3.6], "optB88-vdW": [-1.8, 0.0, 3.7, 3.7, 3.6], "RPBE": [0.94, 0.94, -11.4, -9.6, -8.2]}, {"step": "Cu(acac)2* → Cu(acac)* + acac*", "rev-vdW-DF2": [-0.04, 0.1, 11.4, 11.6, 11.7], "r²SCAN+rVV10": [-0.05, 0.1, 11.4, 11.6, 11.8], "optB88-vdW": [0.02, 0.11, 11.3, 11.5, 11.7], "RPBE": [-0.54, 0.0, 13.0, 13.1, 13.1], "bonds_at_the_saddle": "Cu–O 2.41 Å", "log10_prefactor": 12.5}, {"step": "Cu(acac)* → Cu* + acac*", "rev-vdW-DF2": [0.57, 0.67, 5.7, 7.0, 7.8], "r²SCAN+rVV10": [0.52, 0.65, 5.9, 7.1, 7.9], "optB88-vdW": [0.53, 0.62, 6.3, 7.4, 8.2], "RPBE": [0.96, 1.08, 1.3, 3.3, 4.7], "bonds_at_the_saddle": "Cu–O 2.54 Å", "log10_prefactor": 12.8}, {"step": "Cu* → Cu(s)", "reaction_energy_eV": {"rev-vdW-DF2": -0.81, "r²SCAN+rVV10": -0.97, "optB88-vdW": -0.76, "RPBE": -0.7}}, {"step": "acac* + O* → CH3C(O)CHC(CH2)O* + OH*", "times": "2", "rev-vdW-DF2": [-0.13, 0.46, 8.0, 8.6, 9.1], "r²SCAN+rVV10": [-0.33, 0.42, 8.5, 9.0, 9.4], "optB88-vdW": [-0.01, 0.51, 7.5, 8.2, 8.7], "RPBE": [0.37, 0.72, 5.2, 6.3, 7.1], "bonds_at_the_saddle": "C–H 1.44 Å, H–O 1.20 Å", "log10_prefactor": 12.7}, {"step": "CH3C(O)CHC(CH2)O* → CH3C(CH)O* + CH2CO*", "times": "2", "rev-vdW-DF2": [1.32, 1.32, 0.9, 3.3, 5.0], "r²SCAN+rVV10": [1.51, 1.53, -1.4, 1.4, 3.3], "optB88-vdW": [1.31, 1.31, 1.2, 3.5, 5.2], "RPBE": [0.72, 0.98, 4.5, 6.2, 7.5], "bonds_at_the_saddle": "C–C 2.54 Å", "log10_prefactor": 14.9}, {"step": "CH2CO* → CH2CO(g)", "times": "2", "rev-vdW-DF2": [0.39, 0.39, 12.1, 12.6, 13.0], "r²SCAN+rVV10": [0.55, 0.55, 10.4, 11.2, 11.8], "optB88-vdW": [0.42, 0.42, 11.7, 12.3, 12.7], "RPBE": [-0.16, 0.0, 13.0, 13.1, 13.1], "log10_prefactor": 16.0}, {"step": "2 OH* → H2O* + O*", "rev-vdW-DF2": [0.55, 0.55, 8.4, 9.3, 9.9], "r²SCAN+rVV10": [0.78, 0.78, 5.9, 7.5, 8.5], "optB88-vdW": [0.56, 0.56, 8.3, 9.3, 9.8], "RPBE": [0.26, 0.34, 10.2, 10.7, 11.0], "bonds_at_the_saddle": "O–H 1.38 Å, H–O 1.11 Å", "log10_prefactor": 14.2}, {"step": "H2O* → H2O(g)", "rev-vdW-DF2": [0.31, 0.31, 11.7, 12.1, 12.3], "r²SCAN+rVV10": [0.44, 0.44, 10.2, 10.8, 11.3], "optB88-vdW": [0.32, 0.32, 11.5, 11.9, 12.2], "RPBE": [-0.04, 0.0, 13.0, 13.1, 13.1], "log10_prefactor": 14.8}]}, {"dose": "O3", "sum": "2 CH3C(CH)O* + 3 O3(g) → 2 CH3C(O)CHO(g) + 3 O2(g) + O*", "steps": [{"step": "O3(g) → O3*", "times": "3", "rev-vdW-DF2": [-2.43, 0.0, 5.1, 5.0, 5.0], "r²SCAN+rVV10": [-3.0, 0.0, 5.1, 5.0, 5.0], "optB88-vdW": [-2.55, 0.0, 5.1, 5.0, 5.0], "RPBE": [-1.52, 0.0, 5.1, 5.0, 5.0]}, {"step": "O3* → O2* + O*, with no saddle by assumption", "times": "3", "note": "Many starts of O3* fell apart as they relaxed on the learned potential PET-MAD, so the simulation lets it split and rejoin with no saddle, beside any path that has one. DFT didn't test that.", "reaction_energy_eV": {"rev-vdW-DF2": -1.63, "r²SCAN+rVV10": -1.96, "optB88-vdW": -1.66, "RPBE": -1.41}}, {"step": "CH3C(CH)O* + O* → CH3C(O)CHO*", "times": "2", "rev-vdW-DF2": [-0.31, 1.14, 0.7, 2.9, 4.4], "r²SCAN+rVV10": [-0.16, 1.36, -1.6, 0.9, 2.7], "optB88-vdW": [-0.33, 1.11, 1.1, 3.1, 4.6], "RPBE": [-0.25, 1.12, 0.9, 3.0, 4.5], "bonds_at_the_saddle": "C–O 2.05 Å", "log10_prefactor": 12.9}, {"step": "CH3C(O)CHO* → CH3C(O)CHO(g)", "times": "2", "rev-vdW-DF2": [1.13, 1.13, 7.2, 9.2, 10.5], "r²SCAN+rVV10": [1.67, 1.67, 1.5, 4.4, 6.5], "optB88-vdW": [1.17, 1.17, 6.9, 8.9, 10.3], "RPBE": [-0.18, 0.0, 13.0, 13.1, 13.1], "log10_prefactor": 19.1}, {"step": "O2* → O2(g)", "times": "3", "rev-vdW-DF2": [0.99, 0.99, 6.3, 8.0, 9.2], "r²SCAN+rVV10": [1.16, 1.16, 4.5, 6.6, 8.0], "optB88-vdW": [1.06, 1.06, 5.6, 7.4, 8.7], "RPBE": [0.18, 0.18, 13.0, 13.1, 13.1], "log10_prefactor": 16.8}]}]}, "competing_reactions": {"fastest_steps_of_each_reactant_and_ligand": {"Cu(acac)2*": [{"step": "Cu(acac)2* → Cu(acac)* + acac*", "values": "as above"}, {"step": "Cu(acac)2* + O* → Cu(CH3C(O)CHC(CH2)O)(acac)* + OH*", "rev-vdW-DF2": [-0.4, 0.4, 9.1, 9.6, 10.0], "r²SCAN+rVV10": [-0.64, 0.38, 9.3, 9.7, 10.1], "optB88-vdW": [-0.31, 0.46, 8.5, 9.1, 9.5], "RPBE": [0.02, 0.58, 7.3, 8.1, 8.7], "bonds_at_the_saddle": "C–H 1.43 Å, H–O 1.19 Å", "log10_prefactor": 13.1}, {"step": "Cu(acac)2* + H* → Cu(acac)* + Hacac*", "note": "Its top is the highest of several saddles.", "rev-vdW-DF2": [-0.14, 0.66, 5.8, 7.0, 7.9], "r²SCAN+rVV10": [0.23, 0.85, 3.8, 5.3, 6.4], "optB88-vdW": [-0.08, 0.69, 5.5, 6.7, 7.6], "RPBE": [-0.96, 0.73, 5.1, 6.4, 7.4], "bonds_at_the_saddle": "Cu–O 2.03 Å, O–H 1.48 Å", "log10_prefactor": 12.8}, {"step": "Cu(acac)2* → Cu(acac)2(g)", "rev-vdW-DF2": [1.55, 1.55, 1.6, 4.4, 6.4], "r²SCAN+rVV10": [2.0, 2.0, -3.2, 0.4, 2.9], "optB88-vdW": [1.8, 1.8, -1.0, 2.2, 4.5], "RPBE": [-0.94, 0.0, 13.0, 13.1, 13.1], "log10_prefactor": 18.0}], "O3*": [{"step": "O3* → O2* + O*", "rev-vdW-DF2": [-1.63, 0.03, 12.7, 12.8, 12.8], "r²SCAN+rVV10": [-1.96, 0.07, 12.4, 12.5, 12.6], "optB88-vdW": [-1.66, 0.03, 12.8, 12.8, 12.8], "RPBE": [-1.41, 0.04, 12.6, 12.7, 12.7], "bonds_at_the_saddle": "O–O 1.64 Å", "log10_prefactor": 13.1}, {"step": "O3* → O3(g)", "rev-vdW-DF2": [2.43, 2.43, -8.5, -4.1, -1.1], "r²SCAN+rVV10": [3.0, 3.0, -14.6, -9.1, -5.3], "optB88-vdW": [2.55, 2.55, -9.8, -5.2, -2.0], "RPBE": [1.52, 1.52, 1.2, 3.9, 5.7], "log10_prefactor": 17.2}], "acac*": [{"step": "acac* + O* → CH3C(O)CHC(CH2)O* + OH*", "values": "as above"}, {"step": "acac* → CH3C(O)CHC(CH2)O* + H*", "rev-vdW-DF2": [0.44, 1.16, 1.4, 3.2, 4.5], "r²SCAN+rVV10": [0.18, 1.05, 2.5, 4.1, 5.3], "optB88-vdW": [0.57, 1.29, -0.1, 2.0, 3.5], "RPBE": [0.95, 1.57, -3.0, -0.4, 1.4], "bonds_at_the_saddle": "C–H 1.68 Å", "log10_prefactor": 13.4}, {"step": "acac* → CH3C(CH)O* + CH3CO*", "rev-vdW-DF2": [1.1, 1.28, -0.8, 1.4, 3.1], "r²SCAN+rVV10": [1.03, 1.26, -0.6, 1.6, 3.2], "optB88-vdW": [1.2, 1.38, -1.9, 0.6, 2.3], "RPBE": [1.09, 1.5, -3.2, -0.5, 1.4], "bonds_at_the_saddle": "C–C 2.19 Å", "log10_prefactor": 12.7}]}, "the_precursor_alone": {"about": "One dose and purge of the precursor on the clean face at 400 °C, in rev-vdW-DF2's simulation.", "gases_given_off_less_taken_up_per_nm2": {"CH2CO(g)": 6.4, "Cu(acac)2(g)": -5.8, "Hacac(g)": 5.2, "H2O(g)": 2.4, "CH3CCH(g)": 2.2, "H2(g)": 0.94, "CO(g)": 0.016}, "left_on_each_nm2": {"CH3C(C)O*": 2.9, "CH2CC*": 1.2, "O*": 1.1, "CH3CC*": 0.085, "CH3C(CH)O*": 0.054}, "one_of_its_routes": "Cu(acac)2(g) → Cu(s) + 4/3 Hacac(g) + 2/3 CH3C(C)O* + 2/3 CH2CO(g)", "steps": [{"step": "Cu(acac)2(g) → Cu(acac)2*", "values": "as above"}, {"step": "Cu(acac)2* → Cu(acac)* + acac*", "values": "as above"}, {"step": "Cu(acac)* → Cu* + acac*", "values": "as above"}, {"step": "acac* → CH3C(O)CHC(CH2)O* + H*", "times": "2/3", "values": "as above"}, {"step": "CH3C(O)CHC(CH2)O* → CH3C(CH)O* + CH2CO*", "times": "2/3", "values": "as above"}, {"step": "CH3C(CH)O* → CH3C(C)O* + H*", "times": "2/3", "rev-vdW-DF2": [0.83, 1.45, -0.7, 1.8, 3.5], "r²SCAN+rVV10": [0.8, 1.48, -1.0, 1.5, 3.3], "optB88-vdW": [0.87, 1.5, -1.2, 1.3, 3.1], "RPBE": [0.86, 1.53, -1.5, 1.1, 2.9], "bonds_at_the_saddle": "C–H 1.86 Å", "log10_prefactor": 14.5}, {"step": "acac* + H* → Hacac*", "times": "4/3", "rev-vdW-DF2": [-0.1, 0.94, 4.2, 5.8, 7.0], "r²SCAN+rVV10": [0.28, 1.18, 1.6, 3.7, 5.2], "optB88-vdW": [-0.1, 0.99, 3.6, 5.4, 6.6], "RPBE": [-0.41, 1.01, 3.3, 5.1, 6.4], "bonds_at_the_saddle": "O–H 1.42 Å", "log10_prefactor": 14.1}, {"step": "Hacac* → Hacac(g)", "times": "4/3", "rev-vdW-DF2": [0.58, 0.58, 10.8, 11.7, 12.3], "r²SCAN+rVV10": [0.81, 0.81, 8.3, 9.7, 10.6], "optB88-vdW": [0.73, 0.73, 9.2, 10.4, 11.2], "RPBE": [-0.42, 0.0, 13.0, 13.1, 13.1], "log10_prefactor": 16.8}, {"step": "CH2CO* → CH2CO(g)", "times": "2/3", "values": "as above"}, {"step": "Cu* → Cu(s)", "values": "as above"}]}, "by_thermodynamics": {"about": "Each reactant's most favourable overall reaction by itself or with the film, whatever its rate, among the calculated solids and this network's gases, by rev-vdW-DF2's free energy at 300 °C.", "Cu(acac)2": {"reaction": "Cu(acac)2(g) → Cu(s) + 9/2 C(s) + 2 CO2(g) + 7/2 CH4(g)", "electronic energy, and free energy at 200, 300 and 400 °C with each gas at 1 bar, in eV": {"rev-vdW-DF2": [-3.47, -6.43, -6.98, -7.52], "r²SCAN+rVV10": [-3.21, -6.17, -6.73, -7.27], "optB88-vdW": [-3.44, -6.4, -6.96, -7.5], "RPBE": [-3.61, -6.57, -7.13, -7.67]}, "agreement": "The functionals agree on the sign at 300 °C, where they differ by up to 0.40 eV, or 6% of its mean size."}, "O3": {"reaction": "6 Cu(s) + O3(g) → 3 Cu2O(s)", "electronic energy, and free energy at 200, 300 and 400 °C with each gas at 1 bar, in eV": {"rev-vdW-DF2": [-5.54, -4.78, -4.64, -4.49], "r²SCAN+rVV10": [-6.23, -5.47, -5.32, -5.18], "optB88-vdW": [-6.18, -5.42, -5.28, -5.13], "RPBE": [-4.46, -3.7, -3.56, -3.41]}, "agreement": "The functionals agree on the sign at 300 °C, where they differ by up to 1.76 eV, or 37% of its mean size."}}, "decomposition_in_the_gas": {"method": "Single points in Gaussian bases in our DFT code, on PBE0-D3(BJ) structures, for the single steps that a search with the learned potential OrbMol-v2 found likeliest. Saddles have transition-state theory's rates, and bonds that break without one a ceiling, from rejoining at every collision. The rates are for 10 Pa of the vapour in 100 Pa of N2, and are forward ones alone, so less is lost where the products rejoin. Surfaces, chains and routes of several steps aren't counted, and can be far faster. Against 5 measured rates of silanes' and aluminium alkyls' eliminations at high pressure, the rates were off by a mean factor of 18.1 in ωB97M-V, 19.8 in PBE0-D3(BJ) and 86.0 in r²SCAN-D4. As free-energy barriers, in ωB97M-V, 8 differences between them of over 0.2 eV (0.68 on average) were 29% off, and 100% had the right sign. So ωB97M-V missed our pass mark (tenfold, with differences under 50% off and 85% right in sign). No transition metal's rate was checked, nor the slowing at low pressure. These rates aren't in the simulation.", "Cu(acac)2": {"fastest_at_400_°C": "Cu(acac)2 → Cu(acac) + acac", "log10 of a ceiling on the calculated channels' forward rate per second at 200, 300 and 400 °C": {"ωB97M-V": [-11.2, -6.0, -2.1], "PBE0-D3(BJ)": [-11.6, -6.8, -3.0], "r²SCAN-D4": [-8.2, -4.2, -1.4], "ωB97M(2)": [-9.2, -4.1, -0.4]}}, "O3": {"fastest_at_400_°C": "O3 → O2 + O", "log10 of a ceiling on the calculated channels' forward rate per second at 200, 300 and 400 °C": {"ωB97M-V": [0.5, 1.8, 2.7], "PBE0-D3(BJ)": [0.5, 1.8, 2.7], "r²SCAN-D4": [-1.4, 0.2, 1.4], "ωB97M(2)": [0.3, 1.6, 2.5], "CCSD(T)": [-1.6, 0.1, 1.3]}}}}, "simulated_growth": {"about": "Simulated every 25 °C. Growth is the metal's atoms a nm² in the last cycle, and counts from 0.15. It's unlimited, as in chemical vapour deposition, if it's over 30 or if a dose of the precursor by itself still deposits over a quarter as much after 200 to 1,900 s of it, on the shared steps, which lack any traps or routes that this cycle's add. That deposit may then still be changing, by tenfold or more. What one reactant deposits otherwise is named at about that share, and etching is a net loss of the metal. Such rates assume an endless supply of gas. Self-limited growth needn't be saturated, since the cycle may clear the residues that stop a reactant by itself. A window is where growth is self-limited, the metal's share of the deposit is within 9 at.% of the film's, the precursor doesn't go on depositing with its residues, and no foreign solid is named. One is named only if it's favoured at the end of every dose (in unlimited growth, of the precursor's), among the elements and the incomplete set of compounds, nearly all binary, that were calculated. The face also has to hold over one atom a nm² of each of its foreign elements, even if only in whole ligands, so a solid may be favoured within a window too. Of several, the one that gains most for each of its atoms is named, though another may be more stable. Wherever growth passed those tests as self-limited, up to five cycles were also run with the precursor's dose 100 times as long, and likewise with that of any co-reactant with Al or Zn. The precursor's part of a deposit is its metal, and that co-reactant's is all the rest. Unless that part was then under 4.5 atoms a nm², or under 7.5 times the usual growth, whole runs followed with the dose 10 and 100 times as long, and one that swings gives its mean. A rise from one length to the next is steep if each usual dose's length adds over 0.15 atoms a nm², and over a quarter of the usual growth. Growth doesn't count as self-limited where that part passes 45 atoms a nm² (80 for the precursor on a metal, with a co-reactant of Si or B, or with one of Al or Zn where the precursor alone deposits under 0.15) with or after a steep rise, even if it then levels off. Where the hundredfold dose gave under 45, but over 13.5 and over 22.5 times the usual growth, a dose 1,000 times as long was run too, which counts only if its own rise is steep. All those runs start from the clean face, which a longer dose can poison sooner, so a rise can be missed. The amounts are given up to 400 °C, and not for the further runs. All four functionals put every checked deposition from a halide, a carbonyl or RuO4 too far uphill, by about half of its enthalpy's mean size, so a lack of growth, or etching, may be false even where they agree.", "doubt": "With O2 or O3 alone, all 12 checked published processes of Co, Cu, Ni and W gave oxides, which can't grow in these cycles, so the growth of metallic Cu is probably false. At 275 to 325 °C in rev-vdW-DF2; 300 to 350 °C in r²SCAN+rVV10; 325 to 350 °C in optB88-vdW the deposit rises in step with the precursor's dose, though the precursor alone deposits almost nothing. That run has only the shared steps, and may crowd the precursor's own O, N or Si differently, so either result may be false. As the precursor lands, a ligand already lets go of much of its hold on the metal, so its binding includes that, and its first barriers aren't those of the whole molecule. Whether a search finds such a form is partly chance, and can make similar precursors' binding differ by over 2 eV. The precursor's carbon has no sink in the model's main runs, so any that stays shuts the face, and limits the growth by assumption. A lack of deposition by the precursor alone, or a window's upper end, is therefore no sign that it's stable. In the other limit, if its carbon can also become graphite with no barrier, which may be too easy, the precursor alone first goes on depositing at 450 °C in rev-vdW-DF2. Only bare C atoms and chains become graphite, so any other fragments can jam the face, and delay that by over 100 K. CuO leaves as fast as its vapour pressure in the model allows at 600 to 650 °C in RPBE. That rate is an upper bound, and the pressure can be several powers of ten off, so any etching, onset or end of growth there is unsure. Near or below the simulated amounts of O*, DFT's layers rebuild the face or react, so their saturation is unsure, and a real face may go on reacting.", "rev-vdW-DF2": {"outcomes": {"50 °C": "no growth of Cu, with solid CuO favoured", "75 to 250 °C": "self-limited growth", "275 to 325 °C": "growth; the deposit rises steeply with a longer dose of Cu(acac)2, to several layers", "350 to 650 °C": "unlimited growth, with solid C favoured"}, "°C": [100, 150, 200, 250, 300, 350, 400], "Cu in a cycle": [3.0, 3.0, 3.6, 4.5, 9.6, 67, 480], "Cu from the precursor alone, with no sink for its carbon": [0, 0.023, 0, 0, 0, 0.013, 0], "Cu from the precursor alone, if its residues can form solids, and its carbon graphite, with no barrier": [0, 0.023, 0, 0, 0, 0.013, 0], "atoms a nm² in a cycle with longer doses of Cu(acac)2": {"250 °C": {"times as long": [1, 10, 100], "Cu": [4.5, 7.2, 35]}, "275 °C": {"times as long": [1, 10, 100], "Cu": [5.5, 18, 150]}, "300 °C": {"times as long": [1, 10, 100], "Cu": [9.6, 60, 580]}, "325 °C": {"times as long": [1, 10, 100], "Cu": [23, 200, 2000]}}, "C left in broken ligands by its first dose": [0.7, 4.1, 11, 17, 17, 14, 13], "at_50_°C_where_the_cycles_give_no_growth": {"left_on_each_nm2": {"O*": 12, "CuO(acac)*": 2.0}}}, "r²SCAN+rVV10": {"outcomes": {"50 to 100 °C": "no growth of Cu, with solid CuO favoured", "125 to 275 °C": "self-limited growth", "300 to 350 °C": "growth; the deposit rises steeply with a longer dose of Cu(acac)2, to several layers", "375 to 650 °C": "unlimited growth, with solid C favoured"}, "°C": [100, 150, 200, 250, 300, 350, 400], "Cu in a cycle": [0, 2.5, 2.7, 2.8, 4.0, 15, 99], "Cu from the precursor alone, with no sink for its carbon": [0, 0, 0.015, 0, 0, 0, 0.0055], "Cu from the precursor alone, if its residues can form solids, and its carbon graphite, with no barrier": [0, 0, 0.015, 0, 0, 0, 0.0079], "atoms a nm² in a cycle with longer doses of Cu(acac)2": {"275 °C": {"times as long": [1, 10, 100], "Cu": [3.1, 5.8, 33]}, "300 °C": {"times as long": [1, 10, 100], "Cu": [4.0, 14, 120]}, "325 °C": {"times as long": [1, 10, 100], "Cu": [6.5, 41, 400]}, "350 °C": {"times as long": [1, 10, 100], "Cu": [15, 130, 1200]}}, "C left in broken ligands by its first dose": [6.8, 13, 16, 13, 17, 17, 16], "at_100_°C_where_the_cycles_give_no_growth": {"left_on_each_nm2": {"O*": 12, "CuO(acac)*": 2.0}}}, "optB88-vdW": {"outcomes": {"50 to 300 °C": "self-limited growth", "325 to 350 °C": "growth; the deposit rises steeply with a longer dose of Cu(acac)2, to several layers", "375 to 650 °C": "unlimited growth, with solid C favoured"}, "°C": [100, 150, 200, 250, 300, 350, 400], "Cu in a cycle": [3.2, 3.1, 3.3, 4.1, 5.0, 15, 100], "Cu from the precursor alone, with no sink for its carbon": [0, 0.022, 0, 0, 0, 0.019, 0.014], "Cu from the precursor alone, if its residues can form solids, and its carbon graphite, with no barrier": [0, 0.022, 0, 0, 0, 0.022, 0.019], "atoms a nm² in a cycle with longer doses of Cu(acac)2": {"300 °C": {"times as long": [1, 10, 100], "Cu": [5.0, 12, 82]}, "325 °C": {"times as long": [1, 10, 100], "Cu": [7.5, 34, 310]}, "350 °C": {"times as long": [1, 10, 100], "Cu": [15, 110, 1100]}}, "C left in broken ligands by its first dose": [0.034, 0.45, 4.9, 16, 17, 15, 12]}, "RPBE": {"outcomes": {"50 to 250 °C": "no growth of Cu, with solid CuO favoured", "275 to 375 °C": "no growth of Cu, with solid Cu2O favoured", "400 to 600 °C": "no growth of Cu", "625 to 650 °C": "etching"}, "°C": [100, 150, 200, 250, 300, 350, 400], "Cu in a cycle": [0, 0, 0, 0, 0, 0, 0], "Cu from the precursor alone, with no sink for its carbon": [0, 0, 0, 0, 0, 0, 0], "Cu from the precursor alone, if its residues can form solids, and its carbon graphite, with no barrier": [0, 0, 0, 0, 0, 0, 0], "C left in broken ligands by its first dose": [0, 0, 0, 0, 0, 0, 0], "at_400_°C_where_the_cycles_give_no_growth": {"left_on_each_nm2": {"O*": 6.7}, "most_limiting_step": "Cu(acac)2* → Cu(acac)* + acac*, in the dose and purge of Cu(acac)2. Its barrier on the bare face is 0.00 eV. Made ten times faster both ways, it raises the growth a few cycles later from -3e-08 to 4.5e-08, the most of 47 tried that pile up no residue. Over the last 20 of 200 more cycles the mean growth is 4.5e-08 with that haste, and -3e-08 without."}}, "rev-vdW-DF2, if every adsorbate crowds every other": {"50 to 225 °C": "no growth of Cu, with solid CuO favoured", "250 °C": "self-limited growth", "275 to 300 °C": "self-limited growth, with solid C favoured", "325 to 350 °C": "growth, with solid C favoured; the deposit rises steeply with a longer dose of Cu(acac)2, to several layers", "375 °C": "unlimited growth, with solid C favoured", "400 to 425 °C": "no growth of Cu, with solid Cu2O favoured", "450 to 650 °C": "unlimited growth, with solid C favoured"}}, "one_simulated_cycle": {"about": "Cycle 4 of rev-vdW-DF2's simulation at 200 °C, on each nm². Only the largest amounts are given.", "doses": [{"dose": "Cu(acac)2", "gases_given_off_less_taken_up": {"H2O(g)": 5.3, "Cu(acac)2(g)": -3.6, "CH2CO(g)": 3.2, "CH3C(O)CHCO(g)": 2.2, "CO(g)": 2.2, "CO2(g)": 0.79, "Hacac(g)": 0.76}, "left_after_its_purge": {"CH3C(CH)O*": 3.7, "CH3C(O)O*": 0.69, "CH3CC*": 0.29}}, {"dose": "O3", "gases_given_off_less_taken_up": {"O2(g)": 4900000, "O3(g)": -3200000, "CH3C(O)CHO(g)": 3.7, "CO2(g)": 1.7, "H2O(g)": 0.8, "HCHO(g)": 0.69}, "left_after_its_purge": {"O*": 9.1}}]}, "simulated_window_up_to_400_°C": {"rev-vdW-DF2": "75 to 250 °C", "r²SCAN+rVV10": "125 to 275 °C", "optB88-vdW": "50 to 300 °C", "RPBE": "none", "agreement": "The functionals disagree on whether there is one.", "rev-vdW-DF2, if every adsorbate crowds every other": "250 °C", "what the precursor's own deposition leaves of each window if its carbon can also become graphite with no barrier": {"rev-vdW-DF2": "75 to 250 °C", "r²SCAN+rVV10": "125 to 275 °C", "optB88-vdW": "50 to 300 °C"}, "solids_within_a_cycle": "At 200 °C rev-vdW-DF2 favours solid C after Cu(acac)2, by 1.34 eV an atom; and CuO after O3, by 0.89 eV an atom. The model keeps such atoms on top, for another dose to remove, so a real film may be less pure, or that solid."}}